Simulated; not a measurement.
{"formula": "Ti4Mn3Cu", "space_group": "Pmmm", "property": "optical response and colour of a metal", "method": {"name": "r²SCAN", "program": "dft", "known_error": "In our tests on 21 metals, its reflectance near 633 nm missed the measured one by 4 percentage points in the median, but by 19 to 28 in copper, TiN and AuAl₂, and in an earlier test by 38 in VN."}, "notes": ["The spectrum is that of independent particles, without local fields or spin–orbit coupling. The free electrons' damping isn't calculated, but taken as 0.1 eV. The transitions between bands are smeared by 0.1 eV, and their lifetimes, which would smooth peaks and dips, are left out.", "A reflectance is a flat surface's at normal incidence, and the colour is that of its mirror reflection in daylight. They and ε are means over polarisations. The film is free-standing and has that mean ε, and the sunlight is AM1.5G. The sphere is far smaller than the wavelength, and a value for a range is a mean over photon energy. The dip is the lowest clear local minimum from 390 to 750 nm, and its place is only rough.", "These are the figures of the magnetic order that is given, and can change much with that order. The plasma energy and colour can be far off if the moments are false.", "The lowest plasmon is taken as the first energy at which ε₁ rises through zero with an ε₂ under 2, or under 5 if that zero is sharp. The strongest peak of energy loss can lie far higher. Over 8 eV ε₁ often grazes zero, so the plasmon can be many eV wide, and another zero could have counted. Its energy hasn't been tested against measurement.", "The remaining notes are on the crystal's structure and ground state.", "r²SCAN can give a metal moments that are too large, or that the real one lacks, and can choose the wrong order."], "structure": {"cell": {"a": 3.038, "b": 4.372, "c": 8.729}, "sites": [["Ti", "1a", 0, 0, 0], ["Ti", "1c", 0, 0, 0.5], ["Ti", "2r", 0, 0.5, 0.2523], ["Mn", "1f", 0.5, 0.5, 0], ["Mn", "2s", 0.5, 0, 0.243], ["Cu", "1h", 0.5, 0.5, 0.5]], "relaxed_in": "r²SCAN", "starting_structure": "a calculated one from the Alexandria database"}, "values": {"unscreened_plasma_energy_of_free_electrons_eV": 4.44, "least_unscreened_plasma_energy_over_polarisations_eV": 3.82, "polarisation_of_plasmon_and_onset": "along a", "lowest_plasmon_eV": 15.32, "interband_onset_eV": null, "reflectance_percent": {"450 nm": 41, "550 nm": 45, "633 nm": 48, "650 nm": 49}, "permittivity_at_633_nm": {"ε1": -0.09, "ε2": 14}, "dip_in_reflectance": {"wavelength_nm": 460, "reflectance_percent": 41}, "interband_ε2": {"0.5 eV": 69, "0.75 eV": 52, "1 eV": 30, "1.25 eV": 21, "1.5 eV": 16, "2 eV": 14, "3 eV": 15, "5 eV": 9.4}, "plasmonic_quality_−ε1/ε2_at_633_nm": 0.01, "colour_CIELAB": {"L*": 73, "a*": 2, "b*": 4, "C*": 4}, "sunlight_absorbed_by_an_opaque_piece_percent": 42, "daylight_through_a_10_nm_film_percent": 33, "width_of_hyperbolic_range_eV": 0.0, "absorption_of_a_small_sphere_in_water_um2_per_um3": {"400 to 700 nm": 15, "700 to 1350 nm": 6.8}, "mean_interband_ε2_from_800_to_2500_nm": 35}, "ground_state": {"method": "r²SCAN", "program": "dft", "energy_above_hull_meV_per_atom": 27, "magnetic_order": "ferrimagnetic"}, "notes_on_the_results": {"notes": ["The free electrons' plasma energy is 4.44 eV (5.0 along a, 4.4 along b and 3.8 along c). The plasmon is given for light polarised along a, where the crystal conducts best. That polarisation's ε₁ first rises through zero at 1.91 eV, but with an ε₂ of 14 that is too damped to count as a plasmon. The lowest zero that is sharp, or has little loss, is the plasmon at 15.32 eV.", "Up to 8 eV, the mean ε₂ of the transitions between bands has a local peak of 19 at 3.6 eV. For light polarised along a, the ε₂ of the transitions between bands is already over 1 at 0.3 eV, the lowest energy that is looked at, so no onset is given. A clear window, in which it stays under 1 just above the plasmon, is looked for only where the plasmon lies under 5 eV.", "At 633 nm, by axis, ε is 0.51 + 14i along a, 0.10 + 14i along b and −0.87 + 14i along c. Depending on the polarisation, it reflects 47% along a, 48% along b and 49% along c, a contrast of 2 points.", "The absorption of a small sphere of it in water has no strong, clear peak between 0.5 and 5 eV, but rises to 56 μm² per μm³ by 5 eV. The sphere's plasmon needs ε₁ near −3.5 and a small ε₂.", "From 1.91 eV to 2.05 eV, ε₁ is negative for one polarisation and positive for another, and that is the widest of several such stretches. But to count as hyperbolic it has to be larger in size than ε₂ in both, and no such range is 0.05 eV wide. Within that stretch it comes nearest at 1.98 eV, where ε is 0.72 + 14i along a, 0.23 + 14i along b and −0.69 + 14i along c.", "The remaining notes are on the crystal's structure and ground state.", "Another structure of this formula, one built by analogy with a form of Ti₄Re₃Cu, in space group P4/mmm, lies 18 meV per atom below the crystal."]}, "run_times": {"this_property": ["r²SCAN single point with independent-particle optics (8 atoms, 704 k-points, 352-point k-mesh for the optics, 132 bands, k·p interpolation between the k-points, spin-polarised): 57 s on 16 vCPUs (AMD EPYC)."]}}